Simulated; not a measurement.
{"material": "amorphous Zn₇₈Sn₂₂ oxide", "family": "amorphous oxide semiconductors", "design": {"base": "Zn", "second": "Sn", "second_percent": 22, "third": null, "third_percent": 0, "fourth": null, "fourth_percent": 0}, "nominal_atomic_percent": {"O": 54.95, "Sn": 9.91, "Zn": 35.14}, "method": "The learned potential PET-MAD-S 1.6 cooled 6 melts of about 101 atoms (starting temperature 3000 to 3400 K) at 65 to 210 K/ps, with its pressure corrected to DFT's, to 45% of their starting temperature, and then to 300 K in a few ps. r²SCAN+rVV10 then relaxed each glass's atoms and volume at 0 K. Springs kept the hot anions from pairing. So fast a quench leaves more disorder than a real glass has, and the composition may really crystallise or unmix. VASP then calculated the cells in r²SCAN+rVV10 at one k-point, without spin. A cell counts as relaxed if no force is over 0.15 eV/Å. A learned potential proposes how the ions follow a strain or a field, and directions in which it slides are pinned. That can leave one cell's modulus a fifth too high. The moduli are Voigt's averages, an upper bound. Neighbours are counted within 1.32 times the cation's usual distance to its three nearest anions, and their means are over the cations. The mean bond length averages each kind of bond's median. The formation energy is from the elements' crystals and molecules, whose runs had their own cutoff and k-meshes, with no correction. The electrons' responses are plain r²SCAN's. ε∞ is from our DFT code, by perturbation theory on a 3×3×3 mesh, with the cells as VASP had relaxed them. The ions' part of κ is VASP's, with Born charges from a finite field at one k-point. The spectrum is VASP's, of independent electrons on a 3×3×3 mesh, with the empty bands raised by HSE06's shift. Tauc's line is fitted where α is 30,000 to 200,000 per cm, and no gap is given where it ends well below the cells' lowest transitions. The index is at 633 nm, from our DFT code's ε∞, with that spectrum's dispersion.", "check_against_measurements": {"summary": "Against measurements on dense films and bulk glasses of oxides and oxynitrides, this method's mean error, and its root-mean-square error in a change, were: density 1% low and 5% (45 cases); Young's modulus 18% low and 21% (29 cases); index 1% high and 3% (34 cases); dielectric constant κ 3% low and 37% (76 cases); Tauc gap 13% low and 23% (31 cases, and 1 with no value). Over amorphous materials of all sorts, they were 1% high and 2% for 50 bond lengths, and 1% high and 13% for 53 coordination numbers. No formation energy or thermal conductivity was compared. Those cases had ε∞ from VASP's finite field at one k-point, so the index and κ with our DFT code's ε∞ haven't been compared with measurements.", "properties": {"density": {"bar": "met", "least_change_taken_as_resolved": "12%"}, "Young's modulus": {"bar": "missed, with an error in a change of 21% (23% among films), against a bar of 11% and 64% for predicting no change", "least_change_taken_as_resolved": "26%"}, "refractive index": {"bar": "missed, with an error in a change of 4.1% among films, against a bar of 3.5% and 19% for predicting no change", "least_change_taken_as_resolved": "7%"}, "dielectric constant κ": {"bar": "missed, with an error in a change of 37% (45% among films), against a bar of 15% and 90% for predicting no change", "least_change_taken_as_resolved": "57%"}, "mean bond length": {"bar": "missed, with an error in a change of 2.7% among films, against a bar of 2% and 22% for predicting no change", "least_change_taken_as_resolved": "4%"}, "mean coordination number": {"bar": "missed, with an error in a change of 13% (15% among films), against a bar of 10% and 69% for predicting no change", "least_change_taken_as_resolved": "17%"}}}, "density_g_per_cm3": {"mean": 6.001, "standard_error": 0.033, "cells": 6}, "youngs_modulus_gpa": {"mean": 106.458, "standard_error": 3.134, "cells": 6}, "refractive_index": {"mean": 2.154, "standard_error": 0.01, "cells": 4}, "static_dielectric_constant": {"mean": 13.977, "standard_error": 0.56, "cells": 4}, "mean_coordination": {"mean": 4.651, "standard_error": 0.03, "cells": 6}, "mean_bond_length_angstrom": {"mean": 2.015, "standard_error": 0.003, "cells": 6}, "formation_energy_ev_per_atom": {"mean": -1.625, "standard_error": 0.004, "cells": 6}, "reuss_lower_bound_on_youngs_modulus_gpa": 93.544, "neighbours": {"O": {"Sn": {"number": 1.048, "median_distance_angstrom": 2.068}, "Zn": {"number": 2.762, "median_distance_angstrom": 1.996}}, "Sn": {"O": {"number": 5.8, "median_distance_angstrom": 2.068}}, "Zn": {"O": {"number": 4.325, "median_distance_angstrom": 1.996}}}, "notes_on_the_results": {"remarks": ["1 of the 6 melts showed Bragg peaks at first, and ended amorphous only when cooled again, faster.", "HSE06's highest filled and lowest empty levels at Γ, which may be a defect's, lie 2.19, 2.12, 2.29, 2.32 eV apart in the cells. It puts the six levels on each side of the gap 1.24 eV further apart, on average, than r²SCAN does.", "No Tauc gap is given, since the fitted line ends below the cells' lowest transitions.", "The cells' own indices are 2.137, 2.181, 2.153, 2.143, and those cells' mean density is 5.999 g/cm³."]}, "run_times": ["melt and quench on the learned potential PET-MAD-S 1.6, 6 runs (100 to 102 atoms): 8,279 to 12,501 s each on 4 vCPUs (AMD EPYC).", "r²SCAN response to a field in our DFT code, 4 runs (100 to 102 atoms): 27 to 28 s each on one H100."]}